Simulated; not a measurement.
{"formula": "Pb2P2O7", "space_group": "P-1", "property": "electric field gradients and quadrupole couplings", "method": {"name": "r²SCAN", "program": "dft", "known_error": "In our tests on 74 crystals, 83 quadrupole couplings of various elements lay typically 10% from the measured ones, and within 25% four times in five, though small ones can be far off."}, "notes": ["The gradients are for atoms at rest. Vzz is the tensor's principal value of largest size. A coupling is the size of eQVzz/h, for the isotope's tabulated quadrupole moment Q (Stone, IAEA, INDC(NDS)-0833, 2021). A site's number counts its element's sites in the structure's order.", "Spin–orbit coupling is left out, which can move the gradients at and beside Pb. In our tests it moved some heavy elements' by next to nothing, and Bi's in Bi₂Se₃ by over half.", "We haven't compared a gradient at Pb1, Pb2, Pb3 and Pb4 with measurement, so the known error doesn't cover it.", "The remaining notes are on the crystal's structure and ground state.", "The gap in r²SCAN is typically 20 to 30% too narrow, by our tests.", "With spin–orbit coupling a gap in r²SCAN is usually too narrow, so it needn't be nearer the real one than the gap without."], "caution": "Some of these results are doubtful; see the notes after them.", "values": {"sites": {"Pb1": {"Vzz_1e21_V_per_m2": -8.16, "asymmetry": 0.14}, "Pb2": {"Vzz_1e21_V_per_m2": 7.76, "asymmetry": 0.57}, "Pb3": {"Vzz_1e21_V_per_m2": 11.6, "asymmetry": 0.63}, "Pb4": {"Vzz_1e21_V_per_m2": 9.2, "asymmetry": 1.0}, "P1": {"Vzz_1e21_V_per_m2": 5.71, "asymmetry": 0.31}, "P2": {"Vzz_1e21_V_per_m2": 5.73, "asymmetry": 0.35}, "P3": {"Vzz_1e21_V_per_m2": 6.33, "asymmetry": 0.14}, "P4": {"Vzz_1e21_V_per_m2": 6.25, "asymmetry": 0.18}, "O1": {"Vzz_1e21_V_per_m2": 7.93, "asymmetry": 0.4, "Vzz_axis": "towards a neighbouring P", "isotope": "17O", "quadrupole_coupling_size_MHz": 4.91, "highest_NQR_line_MHz": 1.43}, "O2": {"Vzz_1e21_V_per_m2": 8.38, "asymmetry": 0.34, "Vzz_axis": "towards a neighbouring P", "isotope": "17O", "quadrupole_coupling_size_MHz": 5.18, "highest_NQR_line_MHz": 1.52}, "O3": {"Vzz_1e21_V_per_m2": 8.94, "asymmetry": 0.33, "Vzz_axis": "towards a neighbouring P", "isotope": "17O", "quadrupole_coupling_size_MHz": 5.53, "highest_NQR_line_MHz": 1.63}, "O4": {"Vzz_1e21_V_per_m2": 7.73, "asymmetry": 0.54, "Vzz_axis": "towards a neighbouring P", "isotope": "17O", "quadrupole_coupling_size_MHz": 4.79, "highest_NQR_line_MHz": 1.37}, "O5": {"Vzz_1e21_V_per_m2": 12.6, "asymmetry": 0.52, "Vzz_axis": "at 26° to its shortest bond (to P)", "isotope": "17O", "quadrupole_coupling_size_MHz": 7.81, "highest_NQR_line_MHz": 2.23}, "O6": {"Vzz_1e21_V_per_m2": 12.7, "asymmetry": 0.51, "Vzz_axis": "at 25° to its shortest bond (to P)", "isotope": "17O", "quadrupole_coupling_size_MHz": 7.85, "highest_NQR_line_MHz": 2.25}, "O7": {"Vzz_1e21_V_per_m2": 8.01, "asymmetry": 0.35, "Vzz_axis": "towards a neighbouring P", "isotope": "17O", "quadrupole_coupling_size_MHz": 4.96, "highest_NQR_line_MHz": 1.45}, "O8": {"Vzz_1e21_V_per_m2": 7.9, "asymmetry": 0.43, "Vzz_axis": "towards a neighbouring P", "isotope": "17O", "quadrupole_coupling_size_MHz": 4.89, "highest_NQR_line_MHz": 1.42}, "O9": {"Vzz_1e21_V_per_m2": 8.03, "asymmetry": 0.33, "Vzz_axis": "towards a neighbouring P", "isotope": "17O", "quadrupole_coupling_size_MHz": 4.97, "highest_NQR_line_MHz": 1.46}, "O10": {"Vzz_1e21_V_per_m2": 8.5, "asymmetry": 0.65, "Vzz_axis": "towards a neighbouring P", "isotope": "17O", "quadrupole_coupling_size_MHz": 5.26, "highest_NQR_line_MHz": 1.48}, "O11": {"Vzz_1e21_V_per_m2": 7.73, "asymmetry": 0.37, "Vzz_axis": "towards a neighbouring P", "isotope": "17O", "quadrupole_coupling_size_MHz": 4.78, "highest_NQR_line_MHz": 1.4}, "O12": {"Vzz_1e21_V_per_m2": 7.92, "asymmetry": 0.44, "Vzz_axis": "towards a neighbouring P", "isotope": "17O", "quadrupole_coupling_size_MHz": 4.9, "highest_NQR_line_MHz": 1.42}, "O13": {"Vzz_1e21_V_per_m2": 8.5, "asymmetry": 0.67, "Vzz_axis": "towards a neighbouring P", "isotope": "17O", "quadrupole_coupling_size_MHz": 5.26, "highest_NQR_line_MHz": 1.47}, "O14": {"Vzz_1e21_V_per_m2": 7.38, "asymmetry": 0.39, "Vzz_axis": "towards a neighbouring P", "isotope": "17O", "quadrupole_coupling_size_MHz": 4.57, "highest_NQR_line_MHz": 1.33}}}, "structure": {"cell": {"a": 6.973, "b": 6.999, "c": 12.829, "alpha": 83.16, "beta": 89.39, "gamma": 89.67}, "sites": [["Pb", "2i", 0.091, 0.31, 0.1453], ["Pb", "2i", 0.2467, 0.702, 0.3504], ["Pb", "2i", 0.3252, 0.2885, 0.8589], ["Pb", "2i", 0.3496, 0.8757, 0.6328], ["P", "2i", 0.1677, 0.8013, 0.0855], ["P", "2i", 0.1844, 0.1987, 0.4102], ["P", "2i", 0.2321, 0.3956, 0.5984], ["P", "2i", 0.4208, 0.7912, 0.8997], ["O", "2i", 0.008, 0.6819, 0.0434], ["O", "2i", 0.0102, 0.1336, 0.3558], ["O", "2i", 0.0879, 0.9663, 0.1379], ["O", "2i", 0.089, 0.4199, 0.6858], ["O", "2i", 0.1097, 0.2871, 0.5149], ["O", "2i", 0.2937, 0.8935, 0.9852], ["O", "2i", 0.2914, 0.6443, 0.8566], ["O", "2i", 0.2999, 0.3544, 0.3437], ["O", "2i", 0.3039, 0.6685, 0.154], ["O", "2i", 0.3013, 0.5835, 0.5387], ["O", "2i", 0.3173, 0.0297, 0.4489], ["O", "2i", 0.3947, 0.2599, 0.6383], ["O", "2i", 0.4039, 0.2989, 0.0433], ["O", "2i", 0.4703, 0.9571, 0.8175]], "relaxed_in": "r²SCAN", "starting_structure": "a measured one from the Crystallography Open Database"}, "ground_state": {"method": "r²SCAN", "program": "dft", "energy_above_hull_meV_per_atom": 0, "magnetic_order": "none"}, "notes_on_the_results": {"notes": ["By Löwdin's projections, O3's p orbital along the axis of Vzz holds 1.54 electrons, and the two across it 1.78 each on average; O5's p orbital along the axis of Vzz holds 1.48 electrons, and the two across it 1.80 each on average; O6's p orbital along the axis of Vzz holds 1.48 electrons, and the two across it 1.80 each on average. These counts move charge from anions to cations, so they compare only between sites with like neighbours, and to about 0.03 electron. In our tests such counts followed large changes of a gradient, but not always those of about 10%.", "Where the asymmetry is near 1, Vzz's sign and axis say little.", "The remaining notes are on the crystal's structure and ground state.", "The ground state's band edges weren't searched for again with spin–orbit coupling, so its gap with that may be too wide."]}, "run_times": {"this_property": ["r²SCAN single point with electric field gradients (44 atoms, 72 k-points): 37 s on 16 vCPUs (AMD EPYC).", "r²SCAN single point (44 atoms, 72 k-points): 47 s on 16 vCPUs (AMD EPYC).", "Together these used 22 vCPU-minutes."]}}